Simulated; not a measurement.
{"material": "amorphous Ba₀.₈Al₀.₂O₁.₁ on 4H-SiC", "family": "amorphous insulators on GaN and silicon carbide", "design": {"channel": "4H-SiC", "host": "Ba", "guest": "Al", "share": 0.2, "nitrogen": 0}, "what": "one periodic stack of amorphous Ba₀.₈Al₀.₂O₁.₁ and 4H-SiC(0001), with two interfaces", "formula": "Al8Ba32C120H24O56Si120", "method": "Quenched from the melt with the learned potential PET-MAD, and partly relaxed in r²SCAN with the channel's inner planes held. The barriers use this stack's line-up, HSE06 edges for the channel, and dielectric-dependent PBE0 edges for the vibrating glass. The channel is two mirrored halves, whose backs are capped with hydrogen and face each other across a gap.", "check_against_measurements": {"summary": "Barriers for holes were compared with 18 photoemission values from three groups, mostly of simple oxides on GaN. A change of insulator within one group's values was 0.63 eV off, against 1.03 eV for predicting no change, but among the metal oxides alone it was hardly better than predicting no change. Barriers for electrons failed the same check (1.6 eV off, no better than no change), and oxynitrides, the interface's own dipole and the other properties are unchecked.", "properties": {"barrier for holes": {"bar": "missed, with an error in a change of 0.63 eV, where 0.5 was allowed and predicting no change gives 1.03", "least_change_taken_as_resolved": "0.65 eV"}}, "failed": {"barrier for electrons": "an error in a change of 1.63 eV, against a bar of 0.50 and 1.60 for predicting no change"}}, "known_limit": "Against 12 measured cases on GaN and SiC, ten of this method's conduction edges were within about 0.8 eV, as often high as low. MgO's was about 3 eV too low, and that of an oxide of Al and Ti 1.5 eV too high. So a change in the barrier for electrons between insulators was no better than predicting none.", "caveats": ["By our own rule, a cell is partly crystallised if its cations' strongest Bragg peak is over half a perfect crystal's. Glassy ones have 0.15 to 0.4 of it, and some lie between.", "The hybrid's gaps of these glasses can miss those of real films by about 2 eV either way. Silica's is 9.9 eV against a measured 8.9 (Afanas'ev and Stesmans, 2000), and MgO's barriers on GaN are 2.3 eV for holes and 0.1 for electrons, against a measured 1.2 and 2.8 (Supardan and colleagues, 2019)."], "quench_ps": 13.8, "partly_crystallised": false, "strongest_bragg_peak_of_the_cations": 0.256, "barriers_ev": {"electrons": -0.46, "holes": 1.797}, "r2scan_gap_at_one_k_point_ev": 0.727, "largest_force_left_ev_angstrom": 0.056, "structure_from_learned_potential": {"lattice_angstrom": [[9.228, 5.328, 0.0], [-9.228, 5.328, 0.0], [0.0, 0.0, 52.035]], "sites_fractional": [["Si", 0.0042, 0.5045, 0.5285], ["Si", 0.1699, 0.8352, 0.5284], ["Si", 0.0023, 0.0006, 0.5262], ["Si", 0.1676, 0.3355, 0.526], ["Si", 0.3363, 0.6748, 0.5281], ["Si", 0.3359, 0.1728, 0.5268], ["Si", 0.5012, 0.5046, 0.5266], ["Si", 0.6723, 0.838, 0.5256], ["Si", 0.5044, 0.0039, 0.5163], ["Si", 0.6664, 0.3342, 0.529], ["Si", 0.8351, 0.6668, 0.5255], ["Si", 0.8348, 0.1652, 0.5283], ["C", 0.1696, 0.6707, 0.515], ["C", 0.3357, 0.0042, 0.5148], ["C", 0.169, 0.1681, 0.5139], ["C", 0.3347, 0.5052, 0.5152], ["C", 0.504, 0.8358, 0.5138], ["C", 0.5022, 0.3369, 0.5153], ["C", 0.6679, 0.669, 0.5137], ["C", 0.837, 0.0027, 0.5143], ["C", 0.6716, 0.1716, 0.5145], ["C", 0.8338, 0.4984, 0.5154], ["C", 0.0037, 0.8346, 0.5148], ["C", 0.9995, 0.3343, 0.5155], ["Si", 0.1663, 0.6666, 0.4789], ["Si", 0.332, 0.0005, 0.4775], ["Si", 0.167, 0.1672, 0.4781], ["Si", 0.3331, 0.5008, 0.4786], ["Si", 0.5003, 0.8321, 0.4772], ["Si", 0.5006, 0.3346, 0.4787], ["Si", 0.6669, 0.6668, 0.478], ["Si", 0.8346, 0.0008, 0.4782], ["Si", 0.6692, 0.1692, 0.4776], ["Si", 0.8333, 0.4995, 0.4789], ["Si", 0.0005, 0.833, 0.4785], ["Si", 0.9999, 0.3336, 0.4789], ["C", 0.1667, 0.5, 0.4663], ["C", 0.3333, 0.8333, 0.4663], ["C", 0.1667, 1.0, 0.4663], ["C", 0.3333, 0.3333, 0.4663], ["C", 0.5, 0.6667, 0.4663], ["C", 0.5, 0.1667, 0.4663], ["C", 0.6667, 0.5, 0.4663], ["C", 0.8333, 0.8333, 0.4663], ["C", 0.6667, 1.0, 0.4663], ["C", 0.8333, 0.3333, 0.4663], ["C", 0.0, 0.6667, 0.4663], ["C", 0.0, 0.1667, 0.4663], ["Si", 0.1667, 0.5, 0.4299], ["Si", 0.3333, 0.8333, 0.4299], ["Si", 0.1667, 1.0, 0.4299], ["Si", 0.3333, 0.3333, 0.4299], ["Si", 0.5, 0.6667, 0.4299], ["Si", 0.5, 0.1667, 0.4299], ["Si", 0.6667, 0.5, 0.4299], ["Si", 0.8333, 0.8333, 0.4299], ["Si", 0.6667, 1.0, 0.4299], ["Si", 0.8333, 0.3333, 0.4299], ["Si", 0.0, 0.6667, 0.4299], ["Si", 0.0, 0.1667, 0.4299], ["C", 0.1667, 0.6667, 0.4178], ["C", 0.3333, 0.0, 0.4178], ["C", 0.1667, 0.1667, 0.4178], ["C", 0.3333, 0.5, 0.4178], ["C", 0.5, 0.8333, 0.4178], ["C", 0.5, 0.3333, 0.4178], ["C", 0.6667, 0.6667, 0.4178], ["C", 0.8333, 0.0, 0.4178], ["C", 0.6667, 0.1667, 0.4178], ["C", 0.8333, 0.5, 0.4178], ["C", 0.0, 0.8333, 0.4178], ["C", 0.0, 0.3333, 0.4178], ["Si", 0.1667, 0.6667, 0.3815], ["Si", 0.3333, 0.0, 0.3815], ["Si", 0.1667, 0.1667, 0.3815], ["Si", 0.3333, 0.5, 0.3815], ["Si", 0.5, 0.8333, 0.3815], ["Si", 0.5, 0.3333, 0.3815], ["Si", 0.6667, 0.6667, 0.3815], ["Si", 0.8333, 0.0, 0.3815], ["Si", 0.6667, 0.1667, 0.3815], ["Si", 0.8333, 0.5, 0.3815], ["Si", 0.0, 0.8333, 0.3815], ["Si", 0.0, 0.3333, 0.3815], ["C", 1.0, 0.5, 0.3695], ["C", 0.1667, 0.8333, 0.3695], ["C", 0.0, 0.0, 0.3695], ["C", 0.1667, 0.3333, 0.3695], ["C", 0.3333, 0.6667, 0.3695], ["C", 0.3333, 0.1667, 0.3695], ["C", 0.5, 0.5, 0.3695], ["C", 0.6667, 0.8333, 0.3695], ["C", 0.5, 1.0, 0.3695], ["C", 0.6667, 0.3333, 0.3695], ["C", 0.8333, 0.6667, 0.3695], ["C", 0.8333, 0.1667, 0.3695], ["Si", 1.0, 0.5, 0.3331], ["Si", 0.1667, 0.8333, 0.3331], ["Si", 0.0, 0.0, 0.3331], ["Si", 0.1667, 0.3333, 0.3331], ["Si", 0.3333, 0.6667, 0.3331], ["Si", 0.3333, 0.1667, 0.3331], ["Si", 0.5, 0.5, 0.3331], ["Si", 0.6667, 0.8333, 0.3331], ["Si", 0.5, 1.0, 0.3331], ["Si", 0.6667, 0.3333, 0.3331], ["Si", 0.8333, 0.6667, 0.3331], ["Si", 0.8333, 0.1667, 0.3331], ["C", 0.1667, 0.6667, 0.321], ["C", 0.3333, 0.0, 0.321], ["C", 0.1667, 0.1667, 0.321], ["C", 0.3333, 0.5, 0.321], ["C", 0.5, 0.8333, 0.321], ["C", 0.5, 0.3333, 0.321], ["C", 0.6667, 0.6667, 0.321], ["C", 0.8333, 0.0, 0.321], ["C", 0.6667, 0.1667, 0.321], ["C", 0.8333, 0.5, 0.321], ["C", 0.0, 0.8333, 0.321], ["C", 0.0, 0.3333, 0.321], ["H", 0.1667, 0.6667, 0.3004], ["H", 0.3333, 0.0, 0.3004], ["H", 0.1667, 0.1667, 0.3004], ["H", 0.3333, 0.5, 0.3004], ["H", 0.5, 0.8333, 0.3004], ["H", 0.5, 0.3333, 0.3004], ["H", 0.6667, 0.6667, 0.3004], ["H", 0.8333, 0.0, 0.3004], ["H", 0.6667, 0.1667, 0.3004], ["H", 0.8333, 0.5, 0.3004], ["H", 0.0, 0.8333, 0.3004], ["H", 0.0, 0.3333, 0.3004], ["Si", 1.0, 0.501, 0.9974], ["Si", 0.1658, 0.8296, 0.9988], ["Si", 0.9922, 0.991, 0.0005], ["Si", 0.1678, 0.3382, 0.9982], ["Si", 0.336, 0.6698, 0.0005], ["Si", 0.3261, 0.1626, 0.996], ["Si", 0.5005, 0.499, 0.9974], ["Si", 0.6675, 0.8363, 0.9997], ["Si", 0.502, 0.0034, 0.9997], ["Si", 0.6619, 0.3332, 0.9981], ["Si", 0.8321, 0.6651, 0.0098], ["Si", 0.8381, 0.1652, 0.9988], ["C", 0.1655, 0.6647, 0.0115], ["C", 0.3317, 0.9998, 0.0107], ["C", 0.1619, 0.1645, 0.0103], ["C", 0.336, 0.5014, 0.0115], ["C", 0.502, 0.8365, 0.0127], ["C", 0.495, 0.3304, 0.0104], ["C", 0.6653, 0.6674, 0.0119], ["C", 0.8317, 0.9984, 0.0127], ["C", 0.6697, 0.1696, 0.011], ["C", 0.8318, 0.4974, 0.012], ["C", 0.0017, 0.8313, 0.0135], ["C", 0.0007, 0.3358, 0.0112], ["Si", 0.1666, 0.666, 0.0478], ["Si", 0.3334, 0.0004, 0.0475], ["Si", 0.1663, 0.1671, 0.0473], ["Si", 0.3333, 0.4994, 0.0477], ["Si", 0.5005, 0.8346, 0.0484], ["Si", 0.4977, 0.3316, 0.0471], ["Si", 0.6648, 0.6667, 0.049], ["Si", 0.833, 0.0007, 0.0484], ["Si", 0.667, 0.167, 0.0476], ["Si", 0.8333, 0.4978, 0.0489], ["Si", 0.0019, 0.8344, 0.0496], ["Si", 0.0007, 0.3341, 0.0475], ["C", 0.1667, 0.5, 0.0604], ["C", 0.3333, 0.8333, 0.0604], ["C", 0.1667, 1.0, 0.0604], ["C", 0.3333, 0.3333, 0.0604], ["C", 0.5, 0.6667, 0.0604], ["C", 0.5, 0.1667, 0.0604], ["C", 0.6667, 0.5, 0.0604], ["C", 0.8333, 0.8333, 0.0604], ["C", 0.6667, 1.0, 0.0604], ["C", 0.8333, 0.3333, 0.0604], ["C", 0.0, 0.6667, 0.0604], ["C", 0.0, 0.1667, 0.0604], ["Si", 0.1667, 0.5, 0.0968], ["Si", 0.3333, 0.8333, 0.0968], ["Si", 0.1667, 1.0, 0.0968], ["Si", 0.3333, 0.3333, 0.0968], ["Si", 0.5, 0.6667, 0.0968], ["Si", 0.5, 0.1667, 0.0968], ["Si", 0.6667, 0.5, 0.0968], ["Si", 0.8333, 0.8333, 0.0968], ["Si", 0.6667, 1.0, 0.0968], ["Si", 0.8333, 0.3333, 0.0968], ["Si", 0.0, 0.6667, 0.0968], ["Si", 0.0, 0.1667, 0.0968], ["C", 0.1667, 0.6667, 0.1089], ["C", 0.3333, 0.0, 0.1089], ["C", 0.1667, 0.1667, 0.1089], ["C", 0.3333, 0.5, 0.1089], ["C", 0.5, 0.8333, 0.1089], ["C", 0.5, 0.3333, 0.1089], ["C", 0.6667, 0.6667, 0.1089], ["C", 0.8333, 0.0, 0.1089], ["C", 0.6667, 0.1667, 0.1089], ["C", 0.8333, 0.5, 0.1089], ["C", 0.0, 0.8333, 0.1089], ["C", 0.0, 0.3333, 0.1089], ["Si", 0.1667, 0.6667, 0.1452], ["Si", 0.3333, 0.0, 0.1452], ["Si", 0.1667, 0.1667, 0.1452], ["Si", 0.3333, 0.5, 0.1452], ["Si", 0.5, 0.8333, 0.1452], ["Si", 0.5, 0.3333, 0.1452], ["Si", 0.6667, 0.6667, 0.1452], ["Si", 0.8333, 0.0, 0.1452], ["Si", 0.6667, 0.1667, 0.1452], ["Si", 0.8333, 0.5, 0.1452], ["Si", 0.0, 0.8333, 0.1452], ["Si", 0.0, 0.3333, 0.1452], ["C", 1.0, 0.5, 0.1572], ["C", 0.1667, 0.8333, 0.1572], ["C", 0.0, 0.0, 0.1572], ["C", 0.1667, 0.3333, 0.1572], ["C", 0.3333, 0.6667, 0.1572], ["C", 0.3333, 0.1667, 0.1572], ["C", 0.5, 0.5, 0.1572], ["C", 0.6667, 0.8333, 0.1572], ["C", 0.5, 1.0, 0.1572], ["C", 0.6667, 0.3333, 0.1572], ["C", 0.8333, 0.6667, 0.1572], ["C", 0.8333, 0.1667, 0.1572], ["Si", 1.0, 0.5, 0.1935], ["Si", 0.1667, 0.8333, 0.1935], ["Si", 0.0, 0.0, 0.1935], ["Si", 0.1667, 0.3333, 0.1935], ["Si", 0.3333, 0.6667, 0.1935], ["Si", 0.3333, 0.1667, 0.1935], ["Si", 0.5, 0.5, 0.1935], ["Si", 0.6667, 0.8333, 0.1935], ["Si", 0.5, 1.0, 0.1935], ["Si", 0.6667, 0.3333, 0.1935], ["Si", 0.8333, 0.6667, 0.1935], ["Si", 0.8333, 0.1667, 0.1935], ["C", 0.1667, 0.6667, 0.2057], ["C", 0.3333, 0.0, 0.2057], ["C", 0.1667, 0.1667, 0.2057], ["C", 0.3333, 0.5, 0.2057], ["C", 0.5, 0.8333, 0.2057], ["C", 0.5, 0.3333, 0.2057], ["C", 0.6667, 0.6667, 0.2057], ["C", 0.8333, 0.0, 0.2057], ["C", 0.6667, 0.1667, 0.2057], ["C", 0.8333, 0.5, 0.2057], ["C", 0.0, 0.8333, 0.2057], ["C", 0.0, 0.3333, 0.2057], ["H", 0.1667, 0.6667, 0.2262], ["H", 0.3333, 0.0, 0.2262], ["H", 0.1667, 0.1667, 0.2262], ["H", 0.3333, 0.5, 0.2262], ["H", 0.5, 0.8333, 0.2262], ["H", 0.5, 0.3333, 0.2262], ["H", 0.6667, 0.6667, 0.2262], ["H", 0.8333, 0.0, 0.2262], ["H", 0.6667, 0.1667, 0.2262], ["H", 0.8333, 0.5, 0.2262], ["H", 0.0, 0.8333, 0.2262], ["H", 0.0, 0.3333, 0.2262], ["O", 0.5501, 0.1268, 0.6693], ["Ba", 0.3003, 0.9426, 0.932], ["Ba", 0.4748, 0.7005, 0.7978], ["Ba", 0.0066, 0.7253, 0.5949], ["O", 0.6008, 0.8575, 0.6828], ["O", 0.6963, 0.0898, 0.6229], ["O", 0.1174, 0.171, 0.6785], ["Ba", 0.0101, 0.9476, 0.7695], ["Ba", 0.3644, 0.5348, 0.9355], ["O", 0.8857, 0.6685, 0.7724], ["O", 0.2907, 0.0268, 0.7776], ["Ba", 0.7794, 0.0921, 0.7669], ["O", 0.9804, 0.8296, 0.6414], ["O", 0.3762, 0.9383, 0.8155], ["O", 0.1936, 0.4899, 0.8104], ["Ba", 0.4734, 0.0678, 0.7221], ["Ba", 0.4051, 0.3223, 0.7681], ["O", 0.1406, 0.1762, 0.6029], ["Ba", 0.4651, 0.0036, 0.5767], ["Ba", 0.5085, 0.3711, 0.6012], ["O", 0.964, 0.9465, 0.9704], ["Ba", 0.8401, 0.9931, 0.5975], ["O", 0.6521, 0.3106, 0.5597], ["O", 0.3604, 0.5311, 0.6976], ["Al", 0.1658, 0.1666, 0.5707], ["Al", 0.5995, 0.1705, 0.6368], ["O", 0.1008, 0.9514, 0.824], ["Ba", 0.0056, 0.8898, 0.6945], ["O", 0.1894, 0.856, 0.559], ["Ba", 0.1991, 0.0716, 0.6413], ["Ba", 0.1901, 0.4225, 0.6597], ["O", 0.7495, 0.1852, 0.7261], ["O", 0.0122, 0.5136, 0.5593], ["O", 0.0358, 0.4712, 0.7629], ["O", 0.5885, 0.5206, 0.7957], ["O", 0.3586, 0.2183, 0.8215], ["Ba", 0.3868, 0.8489, 0.6623], ["O", 0.4775, 0.8936, 0.7637], ["Ba", 0.92, 0.5581, 0.6607], ["O", 0.1714, 0.3227, 0.5572], ["O", 0.0923, 0.2373, 0.7789], ["Ba", 0.8909, 0.7069, 0.9477], ["Ba", 0.8583, 0.3391, 0.5937], ["Al", 0.2784, 0.0339, 0.8136], ["Ba", 0.8071, 0.2977, 0.9394], ["O", 0.669, 0.3458, 0.9674], ["O", 0.5077, 0.998, 0.968], ["O", 0.3545, 0.6925, 0.9694], ["Ba", 0.5999, 0.7083, 0.7206], ["O", 0.9136, 0.9984, 0.7282], ["Ba", 0.4926, 0.3751, 0.683], ["O", 0.0205, 0.4572, 0.6952], ["O", 0.1755, 0.3523, 0.967], ["Ba", 0.0773, 0.6659, 0.8023], ["O", 0.8154, 0.1475, 0.559], ["O", 0.4357, 0.0984, 0.6181], ["O", 0.42, 0.4877, 0.6337], ["O", 0.7085, 0.7017, 0.6013], ["O", 0.6578, 0.8337, 0.9684], ["O", 0.6741, 0.8321, 0.5569], ["O", 0.3066, 0.1483, 0.9649], ["Ba", 0.6619, 0.7093, 0.6489], ["O", 0.9832, 0.5036, 0.9665], ["O", 0.7619, 0.828, 0.7948], ["O", 0.3253, 0.1718, 0.5585], ["O", 0.0838, 0.555, 0.6216], ["Al", 0.7686, 0.6644, 0.7974], ["O", 0.6039, 0.1815, 0.7846], ["Ba", 0.0783, 0.1311, 0.9411], ["Al", 0.4484, 0.0074, 0.7842], ["O", 0.8405, 0.6218, 0.8258], ["O", 0.3584, 0.7048, 0.5583], ["Al", 0.6739, 0.6781, 0.5694], ["Ba", 0.2253, 0.6437, 0.725], ["Ba", 0.7939, 0.1149, 0.6839], ["O", 0.7381, 0.6187, 0.6896], ["O", 0.8526, 0.1559, 0.9679], ["Ba", 0.8102, 0.4471, 0.7364], ["O", 0.515, 0.5219, 0.5583], ["O", 0.022, 0.8469, 0.9082], ["O", 0.1436, 0.8182, 0.9682], ["O", 0.518, 0.5175, 0.9669], ["Al", 0.1564, 0.4285, 0.7783], ["Ba", 0.6291, 0.3414, 0.8227], ["Ba", 0.0927, 0.2775, 0.7223], ["O", 0.4604, 0.8164, 0.924], ["Al", 0.5132, 0.8466, 0.9555], ["O", 0.8226, 0.668, 0.5567], ["Ba", 0.9444, 0.8178, 0.8614], ["Ba", 0.1431, 0.2438, 0.8276], ["O", 0.2342, 0.8579, 0.6967], ["Ba", 0.2626, 0.5217, 0.593], ["O", 0.6985, 0.3612, 0.6315], ["O", 0.32, 0.5155, 0.7603], ["O", 0.5231, 0.3216, 0.7269], ["O", 0.0135, 0.0122, 0.5576]]}, "structure_after_r2scan": {"lattice_angstrom": [[9.228, 5.328, 0.0], [-9.228, 5.328, 0.0], [0.0, 0.0, 52.035]], "sites_fractional": [["Si", 0.0021, 0.5019, 0.5289], ["Si", 0.1665, 0.8322, 0.5284], ["Si", 0.9993, 0.9979, 0.5262], ["Si", 0.1654, 0.3323, 0.5266], ["Si", 0.3339, 0.673, 0.5283], ["Si", 0.3339, 0.1703, 0.5268], ["Si", 0.4991, 0.5019, 0.5271], ["Si", 0.6704, 0.8354, 0.5259], ["Si", 0.503, 0.0019, 0.5172], ["Si", 0.6633, 0.332, 0.5291], ["Si", 0.8329, 0.6646, 0.5259], ["Si", 0.8325, 0.1633, 0.5285], ["C", 0.1671, 0.6681, 0.5152], ["C", 0.3338, 0.0018, 0.5149], ["C", 0.1668, 0.1659, 0.5141], ["C", 0.3326, 0.5028, 0.5157], ["C", 0.5024, 0.8341, 0.514], ["C", 0.4999, 0.3351, 0.5154], ["C", 0.6659, 0.6666, 0.514], ["C", 0.8346, 0.0007, 0.5145], ["C", 0.6696, 0.1698, 0.5146], ["C", 0.8323, 0.4969, 0.5157], ["C", 0.001, 0.8324, 0.5149], ["C", 0.9984, 0.3325, 0.5158], ["Si", 0.1658, 0.666, 0.479], ["Si", 0.332, 0.0001, 0.4776], ["Si", 0.1667, 0.1669, 0.4782], ["Si", 0.3325, 0.5003, 0.4789], ["Si", 0.5002, 0.8321, 0.4773], ["Si", 0.5002, 0.3344, 0.4788], ["Si", 0.6667, 0.6664, 0.4782], ["Si", 0.8343, 0.0004, 0.4784], ["Si", 0.6687, 0.1688, 0.4776], ["Si", 0.833, 0.4992, 0.4791], ["Si", 1.0, 0.8324, 0.4786], ["Si", 0.9998, 0.3331, 0.4791], ["C", 0.1667, 0.5, 0.4663], ["C", 0.3333, 0.8333, 0.4663], ["C", 0.1667, 1.0, 0.4663], ["C", 0.3333, 0.3333, 0.4663], ["C", 0.5, 0.6667, 0.4663], ["C", 0.5, 0.1667, 0.4663], ["C", 0.6667, 0.5, 0.4663], ["C", 0.8333, 0.8333, 0.4663], ["C", 0.6667, 1.0, 0.4663], ["C", 0.8333, 0.3333, 0.4663], ["C", 0.0, 0.6667, 0.4663], ["C", 0.0, 0.1667, 0.4663], ["Si", 0.1667, 0.5, 0.4299], ["Si", 0.3333, 0.8333, 0.4299], ["Si", 0.1667, 1.0, 0.4299], ["Si", 0.3333, 0.3333, 0.4299], ["Si", 0.5, 0.6667, 0.4299], ["Si", 0.5, 0.1667, 0.4299], ["Si", 0.6667, 0.5, 0.4299], ["Si", 0.8333, 0.8333, 0.4299], ["Si", 0.6667, 1.0, 0.4299], ["Si", 0.8333, 0.3333, 0.4299], ["Si", 0.0, 0.6667, 0.4299], ["Si", 0.0, 0.1667, 0.4299], ["C", 0.1667, 0.6667, 0.4178], ["C", 0.3333, 0.0, 0.4178], ["C", 0.1667, 0.1667, 0.4178], ["C", 0.3333, 0.5, 0.4178], ["C", 0.5, 0.8333, 0.4178], ["C", 0.5, 0.3333, 0.4178], ["C", 0.6667, 0.6667, 0.4178], ["C", 0.8333, 0.0, 0.4178], ["C", 0.6667, 0.1667, 0.4178], ["C", 0.8333, 0.5, 0.4178], ["C", 0.0, 0.8333, 0.4178], ["C", 0.0, 0.3333, 0.4178], ["Si", 0.1667, 0.6667, 0.3815], ["Si", 0.3333, 0.0, 0.3815], ["Si", 0.1667, 0.1667, 0.3815], ["Si", 0.3333, 0.5, 0.3815], ["Si", 0.5, 0.8333, 0.3815], ["Si", 0.5, 0.3333, 0.3815], ["Si", 0.6667, 0.6667, 0.3815], ["Si", 0.8333, 0.0, 0.3815], ["Si", 0.6667, 0.1667, 0.3815], ["Si", 0.8333, 0.5, 0.3815], ["Si", 0.0, 0.8333, 0.3815], ["Si", 0.0, 0.3333, 0.3815], ["C", 1.0, 0.5, 0.3695], ["C", 0.1667, 0.8333, 0.3695], ["C", 0.0, 0.0, 0.3695], ["C", 0.1667, 0.3333, 0.3695], ["C", 0.3333, 0.6667, 0.3695], ["C", 0.3333, 0.1667, 0.3695], ["C", 0.5, 0.5, 0.3695], ["C", 0.6667, 0.8333, 0.3695], ["C", 0.5, 1.0, 0.3695], ["C", 0.6667, 0.3333, 0.3695], ["C", 0.8333, 0.6667, 0.3695], ["C", 0.8333, 0.1667, 0.3695], ["Si", 1.0, 0.5, 0.3331], ["Si", 0.1667, 0.8333, 0.3331], ["Si", 0.0, 0.0, 0.3331], ["Si", 0.1667, 0.3333, 0.3331], ["Si", 0.3333, 0.6667, 0.3331], ["Si", 0.3333, 0.1667, 0.3331], ["Si", 0.5, 0.5, 0.3331], ["Si", 0.6667, 0.8333, 0.3331], ["Si", 0.5, 1.0, 0.3331], ["Si", 0.6667, 0.3333, 0.3331], ["Si", 0.8333, 0.6667, 0.3331], ["Si", 0.8333, 0.1667, 0.3331], ["C", 0.1667, 0.6667, 0.321], ["C", 0.3333, 0.0, 0.321], ["C", 0.1667, 0.1667, 0.321], ["C", 0.3333, 0.5, 0.321], ["C", 0.5, 0.8333, 0.321], ["C", 0.5, 0.3333, 0.321], ["C", 0.6667, 0.6667, 0.321], ["C", 0.8333, 0.0, 0.321], ["C", 0.6667, 0.1667, 0.321], ["C", 0.8333, 0.5, 0.321], ["C", 0.0, 0.8333, 0.321], ["C", 0.0, 0.3333, 0.321], ["H", 0.1667, 0.6667, 0.3004], ["H", 0.3333, 0.0, 0.3004], ["H", 0.1667, 0.1667, 0.3004], ["H", 0.3333, 0.5, 0.3004], ["H", 0.5, 0.8333, 0.3004], ["H", 0.5, 0.3333, 0.3004], ["H", 0.6667, 0.6667, 0.3004], ["H", 0.8333, 0.0, 0.3004], ["H", 0.6667, 0.1667, 0.3004], ["H", 0.8333, 0.5, 0.3004], ["H", 0.0, 0.8333, 0.3004], ["H", 0.0, 0.3333, 0.3004], ["Si", 0.9995, 0.5003, 0.998], ["Si", 0.1656, 0.8289, 0.9993], ["Si", 0.992, 0.9909, 0.0009], ["Si", 0.1669, 0.3369, 0.9986], ["Si", 0.3353, 0.6689, 0.0007], ["Si", 0.3264, 0.1622, 0.9964], ["Si", 0.5007, 0.4984, 0.9981], ["Si", 0.6673, 0.8355, 0.0002], ["Si", 0.5013, 0.0021, 1.0], ["Si", 0.6618, 0.3325, 0.9986], ["Si", 0.8316, 0.6645, 0.0094], ["Si", 0.8374, 0.1646, 0.9992], ["C", 0.1657, 0.6642, 0.0117], ["C", 0.3317, 0.9993, 0.0108], ["C", 0.1621, 0.1642, 0.0105], ["C", 0.3353, 0.5007, 0.0115], ["C", 0.5013, 0.8354, 0.0128], ["C", 0.4948, 0.3296, 0.0106], ["C", 0.6651, 0.6667, 0.0122], ["C", 0.8315, 0.9981, 0.0128], ["C", 0.669, 0.1685, 0.0111], ["C", 0.8313, 0.497, 0.0122], ["C", 0.0012, 0.8306, 0.0135], ["C", 0.0001, 0.3349, 0.0114], ["Si", 0.1667, 0.6657, 0.0479], ["Si", 0.3334, 0.0002, 0.0475], ["Si", 0.1661, 0.1669, 0.0473], ["Si", 0.3332, 0.4993, 0.0477], ["Si", 0.5004, 0.8344, 0.0484], ["Si", 0.4976, 0.3314, 0.0473], ["Si", 0.665, 0.6666, 0.0491], ["Si", 0.8328, 0.0005, 0.0485], ["Si", 0.6668, 0.1668, 0.0476], ["Si", 0.8331, 0.4981, 0.049], ["Si", 0.0015, 0.8338, 0.0496], ["Si", 0.0006, 0.334, 0.0476], ["C", 0.1667, 0.5, 0.0604], ["C", 0.3333, 0.8333, 0.0604], ["C", 0.1667, 1.0, 0.0604], ["C", 0.3333, 0.3333, 0.0604], ["C", 0.5, 0.6667, 0.0604], ["C", 0.5, 0.1667, 0.0604], ["C", 0.6667, 0.5, 0.0604], ["C", 0.8333, 0.8333, 0.0604], ["C", 0.6667, 1.0, 0.0604], ["C", 0.8333, 0.3333, 0.0604], ["C", 0.0, 0.6667, 0.0604], ["C", 0.0, 0.1667, 0.0604], ["Si", 0.1667, 0.5, 0.0968], ["Si", 0.3333, 0.8333, 0.0968], ["Si", 0.1667, 1.0, 0.0968], ["Si", 0.3333, 0.3333, 0.0968], ["Si", 0.5, 0.6667, 0.0968], ["Si", 0.5, 0.1667, 0.0968], ["Si", 0.6667, 0.5, 0.0968], ["Si", 0.8333, 0.8333, 0.0968], ["Si", 0.6667, 1.0, 0.0968], ["Si", 0.8333, 0.3333, 0.0968], ["Si", 0.0, 0.6667, 0.0968], ["Si", 0.0, 0.1667, 0.0968], ["C", 0.1667, 0.6667, 0.1089], ["C", 0.3333, 0.0, 0.1089], ["C", 0.1667, 0.1667, 0.1089], ["C", 0.3333, 0.5, 0.1089], ["C", 0.5, 0.8333, 0.1089], ["C", 0.5, 0.3333, 0.1089], ["C", 0.6667, 0.6667, 0.1089], ["C", 0.8333, 0.0, 0.1089], ["C", 0.6667, 0.1667, 0.1089], ["C", 0.8333, 0.5, 0.1089], ["C", 0.0, 0.8333, 0.1089], ["C", 0.0, 0.3333, 0.1089], ["Si", 0.1667, 0.6667, 0.1452], ["Si", 0.3333, 0.0, 0.1452], ["Si", 0.1667, 0.1667, 0.1452], ["Si", 0.3333, 0.5, 0.1452], ["Si", 0.5, 0.8333, 0.1452], ["Si", 0.5, 0.3333, 0.1452], ["Si", 0.6667, 0.6667, 0.1452], ["Si", 0.8333, 0.0, 0.1452], ["Si", 0.6667, 0.1667, 0.1452], ["Si", 0.8333, 0.5, 0.1452], ["Si", 0.0, 0.8333, 0.1452], ["Si", 0.0, 0.3333, 0.1452], ["C", 1.0, 0.5, 0.1572], ["C", 0.1667, 0.8333, 0.1572], ["C", 0.0, 0.0, 0.1572], ["C", 0.1667, 0.3333, 0.1572], ["C", 0.3333, 0.6667, 0.1572], ["C", 0.3333, 0.1667, 0.1572], ["C", 0.5, 0.5, 0.1572], ["C", 0.6667, 0.8333, 0.1572], ["C", 0.5, 1.0, 0.1572], ["C", 0.6667, 0.3333, 0.1572], ["C", 0.8333, 0.6667, 0.1572], ["C", 0.8333, 0.1667, 0.1572], ["Si", 1.0, 0.5, 0.1935], ["Si", 0.1667, 0.8333, 0.1935], ["Si", 0.0, 0.0, 0.1935], ["Si", 0.1667, 0.3333, 0.1935], ["Si", 0.3333, 0.6667, 0.1935], ["Si", 0.3333, 0.1667, 0.1935], ["Si", 0.5, 0.5, 0.1935], ["Si", 0.6667, 0.8333, 0.1935], ["Si", 0.5, 1.0, 0.1935], ["Si", 0.6667, 0.3333, 0.1935], ["Si", 0.8333, 0.6667, 0.1935], ["Si", 0.8333, 0.1667, 0.1935], ["C", 0.1667, 0.6667, 0.2057], ["C", 0.3333, 0.0, 0.2057], ["C", 0.1667, 0.1667, 0.2057], ["C", 0.3333, 0.5, 0.2057], ["C", 0.5, 0.8333, 0.2057], ["C", 0.5, 0.3333, 0.2057], ["C", 0.6667, 0.6667, 0.2057], ["C", 0.8333, 0.0, 0.2057], ["C", 0.6667, 0.1667, 0.2057], ["C", 0.8333, 0.5, 0.2057], ["C", 0.0, 0.8333, 0.2057], ["C", 0.0, 0.3333, 0.2057], ["H", 0.1667, 0.6667, 0.2262], ["H", 0.3333, 0.0, 0.2262], ["H", 0.1667, 0.1667, 0.2262], ["H", 0.3333, 0.5, 0.2262], ["H", 0.5, 0.8333, 0.2262], ["H", 0.5, 0.3333, 0.2262], ["H", 0.6667, 0.6667, 0.2262], ["H", 0.8333, 0.0, 0.2262], ["H", 0.6667, 0.1667, 0.2262], ["H", 0.8333, 0.5, 0.2262], ["H", 0.0, 0.8333, 0.2262], ["H", 0.0, 0.3333, 0.2262], ["O", 0.5418, 0.1019, 0.6707], ["Ba", 0.3016, 0.9432, 0.9335], ["Ba", 0.4964, 0.657, 0.8001], ["Ba", 0.9999, 0.7152, 0.5947], ["O", 0.5807, 0.8219, 0.6844], ["O", 0.7044, 0.0909, 0.6257], ["O", 0.079, 0.1242, 0.6778], ["Ba", 0.0201, 0.8949, 0.7749], ["Ba", 0.3627, 0.5299, 0.9371], ["O", 0.895, 0.6128, 0.7768], ["O", 0.3077, 0.9736, 0.7799], ["Ba", 0.8022, 0.0582, 0.7667], ["O", 0.972, 0.7923, 0.6442], ["O", 0.4095, 0.8952, 0.8171], ["O", 0.2112, 0.4434, 0.8123], ["Ba", 0.4829, 0.0169, 0.723], ["Ba", 0.4214, 0.2729, 0.7707], ["O", 0.1423, 0.1603, 0.6035], ["Ba", 0.4478, 0.9875, 0.5763], ["Ba", 0.4847, 0.3518, 0.6013], ["O", 0.9652, 0.9469, 0.9707], ["Ba", 0.8338, 0.9899, 0.5967], ["O", 0.6455, 0.3077, 0.5599], ["O", 0.3447, 0.4682, 0.6999], ["Al", 0.161, 0.1574, 0.5708], ["Al", 0.5869, 0.1506, 0.638], ["O", 0.1218, 0.8871, 0.8262], ["Ba", 0.9927, 0.8422, 0.6975], ["O", 0.1829, 0.851, 0.5591], ["Ba", 0.1783, 0.0377, 0.6421], ["Ba", 0.1839, 0.3902, 0.6604], ["O", 0.7627, 0.142, 0.7262], ["O", 0.0092, 0.5085, 0.5599], ["O", 0.0458, 0.4092, 0.7643], ["O", 0.6001, 0.4659, 0.8006], ["O", 0.3742, 0.16, 0.8248], ["Ba", 0.3749, 0.8245, 0.6617], ["O", 0.509, 0.8538, 0.7651], ["Ba", 0.9116, 0.5264, 0.6612], ["O", 0.1675, 0.3151, 0.558], ["O", 0.1215, 0.1925, 0.7819], ["Ba", 0.89, 0.7037, 0.949], ["Ba", 0.839, 0.3321, 0.5933], ["Al", 0.2993, 0.9778, 0.8158], ["Ba", 0.8091, 0.3002, 0.9404], ["O", 0.6687, 0.3456, 0.9677], ["O", 0.5068, 0.9953, 0.9682], ["O", 0.3544, 0.6922, 0.9695], ["Ba", 0.579, 0.6616, 0.7217], ["O", 0.9306, 0.9546, 0.7342], ["Ba", 0.5013, 0.337, 0.6851], ["O", 0.0153, 0.4238, 0.6961], ["O", 0.1739, 0.3495, 0.9673], ["Ba", 0.0893, 0.6109, 0.8056], ["O", 0.8122, 0.1458, 0.5593], ["O", 0.4206, 0.0614, 0.6201], ["O", 0.4078, 0.4856, 0.6322], ["O", 0.7093, 0.6996, 0.6018], ["O", 0.6584, 0.8324, 0.9688], ["O", 0.6705, 0.827, 0.5574], ["O", 0.3064, 0.1473, 0.9652], ["Ba", 0.6557, 0.6798, 0.6497], ["O", 0.9818, 0.503, 0.9671], ["O", 0.7846, 0.773, 0.8052], ["O", 0.3217, 0.1656, 0.5587], ["O", 0.0677, 0.5361, 0.6221], ["Al", 0.7816, 0.6055, 0.8028], ["O", 0.62, 0.1417, 0.785], ["Ba", 0.075, 0.1283, 0.9418], ["Al", 0.4715, 0.9628, 0.7852], ["O", 0.8543, 0.5552, 0.8302], ["O", 0.3553, 0.7054, 0.5587], ["Al", 0.6704, 0.673, 0.5699], ["Ba", 0.216, 0.5944, 0.7254], ["Ba", 0.7897, 0.0835, 0.6812], ["O", 0.7315, 0.5871, 0.6918], ["O", 0.8524, 0.1562, 0.9682], ["Ba", 0.8133, 0.3962, 0.7389], ["O", 0.5118, 0.5174, 0.5589], ["O", 0.017, 0.837, 0.9076], ["O", 0.1427, 0.8168, 0.9686], ["O", 0.519, 0.5166, 0.9674], ["Al", 0.1771, 0.382, 0.7798], ["Ba", 0.6446, 0.2819, 0.8255], ["Ba", 0.0945, 0.2296, 0.7231], ["O", 0.4669, 0.817, 0.924], ["Al", 0.5148, 0.8453, 0.9558], ["O", 0.8192, 0.6645, 0.5571], ["Ba", 0.9403, 0.7753, 0.8613], ["Ba", 0.1694, 0.2007, 0.8293], ["O", 0.2291, 0.8144, 0.699], ["Ba", 0.2493, 0.5169, 0.5926], ["O", 0.6672, 0.3416, 0.6338], ["O", 0.3415, 0.476, 0.7625], ["O", 0.5306, 0.2715, 0.7282], ["O", 0.0081, 0.0065, 0.5578]]}, "definitions": "The barrier for holes is the channel's valence edge less the insulator's, and that for electrons is the insulator's conduction edge less the channel's. By our own rule, the glass's valence edge passes over one filled level for every 20 anions, which in oxides usually puts it 0.2 to 0.7 eV under the highest, and with nitrogen can put it further. Its conduction edge passes over up to as many empty levels that are spread over fewer than ten atoms.", "run_times": ["r²SCAN and HSE06 on the channel's crystal (8 atoms): 8 s on 16 vCPUs (Intel Xeon).", "melt, quench and vibrations of the glass with PET-MAD, 6 runs (105 atoms): 2,397 to 2,538 s each on 4 vCPUs (AMD EPYC).", "r²SCAN relaxation of the glass in the DFT code, 6 runs (105 atoms): 205 to 1,038 s each on 16 vCPUs (AMD EPYC, Intel Xeon).", "levels of the glass in the DFT code, once with HSE06 and twice with dielectric-dependent PBE0, 6 runs (105 atoms): 529 to 970 s each on 16 vCPUs (AMD EPYC, Intel Xeon).", "melt and quench of the insulator on the channel with PET-MAD, 10 runs (264 atoms): 744 to 1,580 s each on 16 vCPUs (AMD EPYC, Intel Xeon).", "r²SCAN relaxation of the stack in the DFT code, 10 runs (360 atoms): 208 to 429 s each on 16 vCPUs (AMD EPYC, Intel Xeon)."]}